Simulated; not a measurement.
{"formula": "C26H36N4O6", "space_group": "P-1", "property": "spin–orbit splittings at the band edges", "method": {"name": "r²SCAN with spin–orbit coupling", "program": "dft", "known_error": "In our tests on 11 semiconductors with no atom heavier than tellurium, r²SCAN's split-off energies were typically 5% under the measured ones (in Carrier and Wei, arXiv:cond-mat/0403409), while its gaps are usually too narrow, and its spin splittings have had only one test against measurement (Sakano et al., arXiv:1205.3005)."}, "notes": ["The bands, and so the gap, were made self-consistent with spin–orbit coupling, with no atom moved.", "The crystal has an inversion, which with time reversal keeps every level twofold, so no band's spins are split.", "Coordinates of k are in the reciprocal axes of the conventional cell.", "The remaining notes are on the crystal's structure and ground state.", "In a crystal of molecules, the gap in r²SCAN+rVV10 was typically 35 to 45% narrower than by G₀W₀ in our tests."], "structure": {"cell": {"a": 5.116, "b": 11.088, "c": 11.567, "alpha": 69.81, "beta": 79.05, "gamma": 77.31}, "sites": [["C", "2i", 0.014, 0.351, 0.2495], ["C", "2i", 0.0253, 0.9495, 0.176], ["C", "2i", 0.0407, 0.7206, 0.6266], ["C", "2i", 0.087, 0.0161, 0.0373], ["C", "2i", 0.1264, 0.6605, 0.8367], ["C", "2i", 0.2015, 0.9798, 0.2508], ["C", "2i", 0.2382, 0.7996, 0.5925], ["C", "2i", 0.3268, 0.8735, 0.4614], ["C", "2i", 0.368, 0.8051, 0.6856], ["C", "2i", 0.4332, 0.3459, 0.7922], ["C", "2i", 0.4344, 0.454, 0.5585], ["C", "2i", 0.436, 0.5657, 0.327], ["C", "2i", 0.4428, 0.6648, 0.0958], ["H", "2i", 0.0536, 0.1004, 0.5852], ["H", "2i", 0.0525, 0.8435, 0.1961], ["H", "2i", 0.0662, 0.2865, 0.4428], ["H", "2i", 0.0576, 0.1219, 0.0181], ["H", "2i", 0.0913, 0.6076, 0.9349], ["H", "2i", 0.159, 0.417, 0.2186], ["H", "2i", 0.1867, 0.0196, 0.7928], ["H", "2i", 0.1721, 0.0853, 0.2329], ["H", "2i", 0.2159, 0.3803, 0.809], ["H", "2i", 0.2184, 0.4925, 0.5733], ["H", "2i", 0.2205, 0.6052, 0.3412], ["H", "2i", 0.3002, 0.9858, 0.0071], ["H", "2i", 0.4153, 0.949, 0.2236], ["H", "2i", 0.4456, 0.4707, 0.3157], ["H", "2i", 0.4574, 0.7417, 0.9189], ["H", "2i", 0.4487, 0.2474, 0.7876], ["H", "2i", 0.445, 0.3598, 0.545], ["H", "2i", 0.5183, 0.8678, 0.6617], ["O", "2i", 0.2611, 0.6067, 0.1016], ["O", "2i", 0.4375, 0.1059, 0.571], ["O", "2i", 0.4508, 0.2578, 0.0096], ["N", "2i", 0.1409, 0.9127, 0.3827], ["N", "2i", 0.3123, 0.7382, 0.8051]], "relaxed_in": "r²SCAN+rVV10", "starting_structure": "a measured one from the Crystallography Open Database"}, "values": {"r²SCAN_gap_without_the_coupling_eV": 3.75, "r²SCAN_gap_with_the_coupling_eV": 3.76, "valence_top_at": "near k = (0.5, 0.17, 0.5)", "conduction_bottom_at": "Γ", "valence_spin_splitting_meV": 0, "valence_spin_splitting_coefficient_α_eV_Å": 0, "conduction_spin_splitting_meV": 0, "conduction_spin_splitting_coefficient_α_eV_Å": 0}, "ground_state": {"method": "r²SCAN+rVV10", "program": "dft", "energy_above_hull_meV_per_atom": 127, "magnetic_order": "none"}, "notes_on_the_results": {"notes": ["Without the coupling, neither edge is a threefold level that lies clear of the other bands, so no split-off energy is given.", "The remaining notes are on the crystal's structure and ground state.", "Its volume ends 7% smaller than in the measured structure from which it began. The calculation leaves out thermal and zero-point expansion."]}, "run_times": {"this_property": ["r²SCAN single point, 2 runs (72 atoms): 14 s (16 k-points) and 62 s (80 k-points) on 16 vCPUs (Intel Xeon).", "r²SCAN single point with band energies, 2 runs (72 atoms, 16 k-points): 17 s (bands at 81 k-points) and 30 s (bands at 38 k-points) on 16 vCPUs.", "r²SCAN+SOC single point with band energies (72 atoms, 16 k-points, with a search for the band edges over many further k-points): 24 s on 16 vCPUs (AMD EPYC).", "Together these used 39 vCPU-minutes."]}}